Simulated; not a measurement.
{"formula": "NaMg2IO6", "space_group": "Pnnm", "property": "spin–orbit splittings at the band edges", "method": {"name": "r²SCAN with spin–orbit coupling", "program": "dft", "known_error": "In our tests on 11 semiconductors with no atom heavier than tellurium, r²SCAN's split-off energies were typically 5% under the measured ones (in Carrier and Wei, arXiv:cond-mat/0403409), while its gaps are usually too narrow, and its spin splittings have had only one test against measurement (Sakano et al., arXiv:1205.3005)."}, "notes": ["The bands, and so the gap, were made self-consistent with spin–orbit coupling, with no atom moved.", "The crystal has an inversion, which with time reversal keeps every level twofold, so no band's spins are split.", "The remaining notes are on the crystal's structure and ground state.", "The gap in r²SCAN is typically 20 to 30% too narrow, by our tests."], "values": {"r²SCAN_gap_without_the_coupling_eV": 3.31, "r²SCAN_gap_with_the_coupling_eV": 3.32, "valence_top_at": "Γ", "conduction_bottom_at": "Γ", "valence_spin_splitting_meV": 0, "valence_spin_splitting_coefficient_α_eV_Å": 0, "conduction_spin_splitting_meV": 0, "conduction_spin_splitting_coefficient_α_eV_Å": 0}, "structure": {"cell": {"a": 5.214, "b": 5.381, "c": 8.169}, "sites": [["Na", "2a", 0, 0, 0], ["Mg", "4f", 0, 0.5, 0.2059], ["I", "2b", 0, 0, 0.5], ["O", "4g", 0.1913, 0.3342, 0], ["O", "8h", 0.1479, 0.2068, 0.3373]], "relaxed_in": "r²SCAN", "starting_structure": "a guess, made by putting other elements into another crystal's structure, and relaxing or resizing it with learned potentials"}, "ground_state": {"method": "r²SCAN", "program": "dft", "energy_above_hull_meV_per_atom": 0, "magnetic_order": "none"}, "notes_on_the_results": {"notes": ["Without the coupling, neither edge is a threefold level that lies clear of the other bands, so no split-off energy is given."]}, "run_times": {"this_property": ["r²SCAN+SOC single point with band energies (20 atoms, 36 k-points, with a search for the band edges over many further k-points): 9 s on 16 vCPUs (Intel Xeon)."]}}